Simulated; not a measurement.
{"formula": "EuPtGe3", "space_group": "I4mm", "property": "relaxed structure and formation energy", "method": {"name": "r²SCAN", "program": "dft", "known_error": "On alloys and other crystals with few anions or none in our tests, it missed measured formation enthalpies by 0.05 eV per atom and volumes by 1.5% on average. Its competing phases and elements may have used one too. Put on one zero, their energies agreed within 0.13 meV per atom in nine of ten, but about one magnetic run in fifty ended in another state."}, "notes": ["A learned potential took the relaxation's first steps, and DFT finished it. No distortion of lower symmetry was looked for, except any that an order of spins or orbitals brings, so the crystal may be unstable against one.", "The values with spin–orbit coupling rest on a further run, with no atom moved and the spins started along c. All the others leave it out.", "The hull is built from a list of measured and predicted phases of these elements, in the same method. Most of those were relaxed by a learned potential and then loosely by DFT, which in a few left the potential's cell as it was.", "In our tests the cohesive energies of 22 transition metals missed by 0.4 eV per atom on average, and a compound carries its elements' errors in proportion.", "The states at the Fermi level are averaged over about 0.1 eV.", "A label such as Ge1 counts that element's sites, in the structure's order.", "The formation energy is relative to distorted bcc Eu (antiferromagnetic in r²SCAN), fcc Pt and diamond Ge.", "Our list of phases has no other structure of this formula, so none was compared.", "r²SCAN puts Eu's filled 4f levels too high, which narrows the gap of a compound of divalent Eu or closes it, and its volume can be 5% too small.", "r²SCAN can choose the wrong magnetic order in a metal."], "structure": {"cell": {"a": 4.479, "c": 10.023}, "sites": [["Eu", "2a", 0, 0, 0], ["Pt", "2a", 0, 0, 0.3499], ["Ge", "2a", 0, 0, 0.594], ["Ge", "4b", 0, 0.5, 0.2408]], "relaxed_in": "r²SCAN", "before_relaxation": {"source": "a measured one from the Crystallography Open Database", "space_group": "I4mm", "cell": {"a": 4.463, "c": 10.062}, "sites": [["Eu", "2a", 0, 0, 0], ["Pt", "2a", 0, 0, 0.3525], ["Ge", "2a", 0, 0, 0.5955], ["Ge", "4b", 0, 0.5, 0.2431]]}}, "values": {"formation_energy_eV_per_atom": -0.693, "energy_above_hull_meV_per_atom": 0, "cohesive_energy_eV_per_atom": 4.59, "band_gap_eV": 0.0, "states_at_fermi_level_per_eV_per_atom": 0.38, "unenhanced_sommerfeld_coefficient_mJ_per_K2_per_mol_of_atoms": 0.91, "density_g_per_cm3": 9.33, "volume_Å3_per_atom": 20.1, "magnetic_order": "antiferromagnetic", "kind_of_order_is_decided_in_this_method": true, "net_moment_μB_per_formula_unit": 0.0, "formation_energy_with_spin_orbit_eV_per_atom": -0.688, "band_gap_with_spin_orbit_eV": 0.0, "states_at_fermi_level_with_spin_orbit_per_eV_per_atom": 0.42, "dimensions_of_bonding": 3, "is_polar": true, "nearest_neighbours_Å": {"Pt–Ge": 2.45, "Eu–Ge": 3.29}, "neighbours": {"Eu": "12 Ge (4 at 3.29, 4 at 3.30 and 4 at 3.43 Å) and 5 Pt at 3.51 Å [1 more Ge at 4.07 Å]", "Pt": "5 Ge (1 at 2.45 and 4 at 2.49 Å) and 5 Eu at 3.51 Å", "Ge1": "1 Pt at 2.45 Å, 4 Ge at 2.68 Å and 4 Eu at 3.30 Å", "Ge2": "2 Pt at 2.49 Å, 2 Ge at 2.68 Å and 4 Eu (2 at 3.29 and 2 at 3.43 Å) [4 more Ge at 3.17 Å]"}, "lowest_mixture_of_other_formulas": [{"formula": "EuPtGe2", "space_group": "Immm", "share_of_atoms": 0.8, "formation_energy_eV_per_atom": -0.85, "structure_is_by_analogy": true}, {"formula": "Ge", "share_of_atoms": 0.2}], "energy_above_that_mixture_meV_per_atom": -12}, "measured": ["Measured at 295 K: a = 4.463 Å and c = 10.062 Å (Demchyna et al., Zeitschrift für Kristallographie - New Crystal Structures 221, 109, 2006; COD 8102937). The relaxed volume is 0.3% larger. In the measured cell, the relaxed fractional coordinates put every atom within 0.02 Å of its measured place.", "The measured magnetic order is antiferromagnetic, down to 1.8 K, by magnetic susceptibility, on a single crystal (Kumar et al., arXiv:1011.4876, 2010).", "The measured Néel temperature is 11 K, by heat capacity, on a single crystal (Kumar et al., arXiv:1011.4876, 2010).", "The measured direction of the moments is in the basal plane, at 2 K, from the magnetic susceptibility, on a single crystal (Kumar et al., arXiv:1011.4876, 2010).", "The measured hyperfine field of its Eu atoms is 29 T, at 1.5 K, by Eu Mössbauer spectroscopy, on a powder (Kumar et al., arXiv:1011.4876, 2010).", "A real order can be non-collinear, or repeat over a longer distance than any of the few arrangements that are calculated.", "Measured: saturation moment per atom 1.3 μB (BaNiSn3-type tetragonal, single crystal, in a saturating field, 1.85 K, magnetisation).", "Measured: volume 20.05 Å³/atom (293 K, diffraction)."], "notes_on_the_results": {"notes": ["The relaxed crystal is itself among the listed phases, one from the Materials Project, and the Materials Project or the COD lists a sample in its space group."]}, "run_times": {"relaxation_and_ground_state": ["r²SCAN single point, 6 runs (spin-polarised): from 8 s (5 atoms, 5×5×5 k-mesh) to 41 s (10 atoms, 216 k-points, light settings) on 4 vCPUs (AMD EPYC), summing to 2.1 min.", "r²SCAN single point, 2 runs (10 atoms, spin-polarised): 16 s (432 k-points) and 21 s (256 k-points, light settings) on 16 vCPUs (AMD EPYC).", "r²SCAN relaxation (5 atoms, 400 k-points, spin-polarised, 5 steps): 26 s on 4 vCPUs (AMD EPYC).", "r²SCAN single point with band energies (10 atoms, 432 k-points, bands at 115 k-points, spin-polarised): 37 s on 16 vCPUs (AMD EPYC).", "r²SCAN single point with density of states (10 atoms, 147 k-points, 1,176-point k-mesh for the density of states, spin-polarised): 33 s on 16 vCPUs (AMD EPYC).", "r²SCAN+SOC single point with density of states (10 atoms, 147 k-points, 1,176-point k-mesh for the density of states): 2.5 min on 16 vCPUs (AMD EPYC).", "Together these used 79 vCPU-minutes."]}}